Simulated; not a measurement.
{"formula": "C11H8ClN5O7", "space_group": "P-1", "property": "orbital make-up of the electronic states", "method": {"name": "r²SCAN+rVV10, with Löwdin's projections of the states", "program": "our DFT code", "known_error": "In our tests on 61 crystals, our DFT code and VASP agreed within 0.05 eV on a centre and 1 point on a share nine times in ten, but another choice of orbitals often changes a share by 10 to 60% of itself, and typically moves a centre by 0.1 eV, or by 0.3 for an early metal's d and 0.7 for a metal's p."}, "notes": ["Our DFT code projects the states on free atoms' orbitals, made orthogonal by Löwdin's method, and our own script averages over energy, so counts and shares are approximate.", "A shell's centre is the mean energy of the middle 80% of its filled states, over all its element's atoms, and its marks are the means around their 10% and 90% points. Its count includes its share of the bonds, so a formally empty shell has one too.", "What a shell has below the lowest energy that is counted, as in the 2s bands of N, O and F, is left out, so its count can be short.", "Energies are from the valence-band top, and states are counted down to −12 eV. A shell may have gaps between its marks, so its centre is a mean and needn't be a level. Weight in a distant band can pull a mark far out, and the centre too.", "The shares of the highest filled and the lowest empty state are means over any states that are degenerate with them. Those within 0.3 eV can differ, since a flatter band nearby can outweigh that state.", "The rest of the states lies in shells that aren't named, such as most elements' outer s, or in no orbital, as between the atoms."], "caution": "The crystal's structure or ground state is in some doubt; see the notes after the results.", "structure": {"cell": {"a": 6.996, "b": 8.116, "c": 12.019, "alpha": 96.36, "beta": 106.28, "gamma": 92.51}, "sites": [["C", "2i", 0.0277, 0.3782, 0.1217], ["C", "2i", 0.0351, 0.8178, 0.0496], ["C", "2i", 0.1044, 0.2631, 0.0524], ["C", "2i", 0.2335, 0.7845, 0.0787], ["C", "2i", 0.243, 0.995, 0.5702], ["C", "2i", 0.2527, 0.0755, 0.678], ["C", "2i", 0.2728, 0.0906, 0.4861], ["C", "2i", 0.2773, 0.2547, 0.7106], ["C", "2i", 0.2977, 0.6683, 0.0072], ["C", "2i", 0.2983, 0.2621, 0.5077], ["C", "2i", 0.2972, 0.3427, 0.6148], ["H", "2i", 0.0159, 0.0915, 0.8943], ["H", "2i", 0.2127, 0.4996, 0.8574], ["H", "2i", 0.2229, 0.8604, 0.5527], ["H", "2i", 0.318, 0.3331, 0.4405], ["H", "2i", 0.3376, 0.849, 0.1571], ["H", "2i", 0.3417, 0.1405, 0.0338], ["H", "2i", 0.3877, 0.27, 0.1628], ["H", "2i", 0.4503, 0.6357, 0.0238], ["O", "2i", 0.0928, 0.8622, 0.7355], ["O", "2i", 0.2207, 0.8603, 0.3496], ["O", "2i", 0.2713, 0.3183, 0.8088], ["O", "2i", 0.3068, 0.5906, 0.5397], ["O", "2i", 0.3312, 0.0925, 0.3075], ["O", "2i", 0.35, 0.5999, 0.7258], ["O", "2i", 0.346, 0.0011, 0.864], ["N", "2i", 0.1648, 0.5911, 0.9103], ["N", "2i", 0.2291, 0.9725, 0.7651], ["N", "2i", 0.275, 0.0097, 0.374], ["N", "2i", 0.3004, 0.2369, 0.0801], ["N", "2i", 0.3188, 0.5217, 0.6277], ["Cl", "2i", 0.1719, 0.4849, 0.2502]], "relaxed_in": "r²SCAN+rVV10", "starting_structure": "a measured one from the Crystallography Open Database"}, "values": {"filled_shells": {"C 2p": {"electrons_per_atom": 2.5, "centre_eV": -5.46, "lower_mark_eV": -9.3, "upper_mark_eV": -1.4}, "H 1s": {"electrons_per_atom": 0.6, "centre_eV": -6.78, "lower_mark_eV": -10.0, "upper_mark_eV": -4.3}, "O 2p": {"electrons_per_atom": 4.4, "centre_eV": -3.9, "lower_mark_eV": -8.7, "upper_mark_eV": -1.4}, "N 2p": {"electrons_per_atom": 2.6, "centre_eV": -7.26, "lower_mark_eV": -9.8, "upper_mark_eV": -2.4}, "Cl 3p": {"electrons_per_atom": 5.0, "centre_eV": -3.92, "lower_mark_eV": -7.4, "upper_mark_eV": -2.2}}, "shares_within_0.3_eV_of_the_valence_band_top_percent": {"C 2p": 49, "N 2p": 38, "Cl 3p": 9, "O 2p": 2, "the rest": 2}, "shares_within_0.3_eV_of_the_conduction_band_bottom_percent": {"O 2p": 42, "C 2p": 30, "N 2p": 25, "the rest": 3}, "shares_of_the_highest_filled_state_percent": {"C 2p": 48, "N 2p": 38, "Cl 3p": 10, "O 2p": 1, "the rest": 2}, "shares_of_the_lowest_empty_state_percent": {"O 2p": 41, "C 2p": 31, "N 2p": 25, "the rest": 3}}, "ground_state": {"method": "r²SCAN+rVV10", "program": "our DFT code", "energy_above_hull_meV_per_atom": 513, "magnetic_order": "none"}, "notes_on_the_results": {"notes": ["The remaining notes are on the crystal's structure and ground state.", "Its volume ends 6% smaller than in the measured structure from which it began. The calculation leaves out thermal and zero-point expansion.", "In our tests on crystals of molecules, so narrow a gap in r²SCAN+rVV10 was typically 25 to 40% narrower than HSE06's, which may itself be too narrow."]}, "run_times": {"this_property": ["Our DFT code, r²SCAN+rVV10 single point with density of states (64 atoms, 36 k-points, 315-point k-mesh for the density of states): 4.7 min on 16 vCPUs (Intel Xeon)."]}}